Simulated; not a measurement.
{"formula": "Gd5Lu3O12", "space_group": "I2_12_12_1", "property": "band gap and magnetic moments under pressure", "method": {"name": "r²SCAN, from cells of slightly less and more volume with the shape and atoms relaxed, at 0 K", "program": "dft", "known_error": "In our tests of r²SCAN on nine mostly stiff crystals without moments, the gap's dE/d ln V was on average 1.0 eV from the measured one and its dE/dP 7 meV per GPa, though a soft crystal's error per GPa can be many times that, and those tests say nothing of a magnet's slopes."}, "notes": ["The remaining notes are on the crystal's structure and ground state.", "The gap in r²SCAN is typically 20 to 30% too narrow, by our tests.", "r²SCAN can choose the wrong magnetic order, or give one to a crystal that really has none."], "caution": "The crystal's structure or ground state is in some doubt; see the notes after the results.", "structure": {"cell": {"a": 10.626, "b": 10.629, "c": 10.655}, "sites": [["Gd", "4a", 0.0332, 0, 0.25], ["Gd", "4b", 0.25, 0.4687, 0], ["Gd", "4b", 0.25, 0.9666, 0], ["Gd", "4c", 0, 0.25, 0.0314], ["Gd", "4c", 0, 0.25, 0.5353], ["Lu", "4a", 0.5344, 0, 0.25], ["Lu", "8d", 0.2475, 0.2498, 0.7514], ["O", "8d", 0.1081, 0.3505, 0.876], ["O", "8d", 0.1137, 0.1558, 0.3782], ["O", "8d", 0.1181, 0.1088, 0.6575], ["O", "8d", 0.1226, 0.3877, 0.1541], ["O", "8d", 0.1534, 0.379, 0.6152], ["O", "8d", 0.155, 0.1223, 0.1116]], "relaxed_in": "r²SCAN", "starting_structure": "a guess, made by putting other elements into another crystal's structure, and relaxing or resizing it with learned potentials"}, "values": {"gap_slope_with_pressure_meV_per_GPa": 7.2, "gap_slope_with_log_volume_eV": -1.06, "least_direct_gap_slope_with_log_volume_eV": -1.26, "log_moment_slope_with_log_volume": 0.02, "hydrostatic_bulk_modulus_GPa": 148}, "ground_state": {"method": "r²SCAN", "program": "dft", "energy_above_hull_meV_per_atom": 9, "band_gap_eV": 3.78, "magnetic_order": "ferrimagnetic", "kind_of_order_is_decided_in_this_method": false}, "notes_on_the_results": {"notes": ["With 2% less and more volume (steps of 0.02 in ln V), and the shape and atoms relaxed, in the same magnetic order, the pressure changes by +3.09 and −2.83 GPa, which is a bulk modulus of 148 GPa. Each 1% of volume changes a by 0.34%, b by 0.33% and c by 0.33%.", "The r²SCAN gap changes by +19 meV when squeezed and by −23 meV when stretched, so dE/d ln V is −1.06 eV and dE/dP is 7.2 meV per GPa.", "The least direct gap changes by +23 meV when squeezed and by −27 meV when stretched, so its dE/d ln V is −1.26 eV and its dE/dP is 8.5 meV per GPa.", "The integral of the spin density's size, which is 1.77 μB per atom, changes by −0.04% when squeezed and by +0.04% when stretched, so d ln m/d ln V is 0.02. The net moment doesn't change.", "The remaining notes are on the crystal's structure and ground state.", "The magnetic order is undecided, since the lowest states are too close to rank with confidence."]}, "run_times": {"this_property": ["r²SCAN relaxation in a fixed cell, 6 runs (40 atoms, 72 k-points, spin-polarised): from 2.1 min (3 steps) to 3.6 min (4 steps) on 16 vCPUs (AMD EPYC), summing to 16 min.", "r²SCAN single point with band energies, 3 runs (40 atoms, 72 k-points, bands at 12 k-points, spin-polarised): 65 to 81 s each on 16 vCPUs (AMD EPYC), summing to 3.6 min.", "Together these used 5.2 vCPU-hours."]}}